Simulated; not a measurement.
{"formula": "BaTi(AsO4)2", "space_group": "C2/m", "property": "spin–orbit splittings at the band edges", "method": {"name": "r²SCAN with spin–orbit coupling", "program": "dft", "known_error": "In our tests on 11 semiconductors with no atom heavier than tellurium, r²SCAN's split-off energies were typically 5% under the measured ones (in Carrier and Wei, arXiv:cond-mat/0403409), while its gaps are usually too narrow, and its spin splittings have had only one test against measurement (Sakano et al., arXiv:1205.3005)."}, "notes": ["The bands, and so the gap, were made self-consistent with spin–orbit coupling, with no atom moved.", "The crystal has an inversion, which with time reversal keeps every level twofold, so no band's spins are split.", "Coordinates of k are in the reciprocal axes of the conventional cell.", "The remaining notes are on the crystal's structure and ground state.", "In a wide-gap oxide of Ti, V, Nb, Ta, Mo or W, the gap in r²SCAN is typically 0 to 15% below the measured edge of absorption, by our tests."], "structure": {"cell": {"a": 8.374, "b": 5.444, "c": 7.82, "beta": 94.44}, "sites": [["Ba", "2a", 0, 0, 0], ["Ti", "2c", 0, 0, 0.5], ["As", "4i", 0.3702, 0, 0.7053], ["O", "4i", 0.226, 0, 0.5433], ["O", "4i", 0.3118, 0, 0.9032], ["O", "8j", 0.0134, 0.2477, 0.3175]], "relaxed_in": "r²SCAN", "starting_structure": "a calculated one from the Materials Project"}, "values": {"r²SCAN_gap_without_the_coupling_eV": 3.04, "r²SCAN_gap_with_the_coupling_eV": 3.04, "valence_top_at": "zone-boundary point k = (1, 0, 0)", "conduction_bottom_at": "zone-boundary point k = (1, 0, −0.5)", "valence_spin_splitting_meV": 0, "valence_spin_splitting_coefficient_α_eV_Å": 0, "conduction_spin_splitting_meV": 0, "conduction_spin_splitting_coefficient_α_eV_Å": 0}, "ground_state": {"method": "r²SCAN", "program": "dft", "energy_above_hull_meV_per_atom": 0, "magnetic_order": "none"}, "notes_on_the_results": {"notes": ["Without the coupling, neither edge is a threefold level that lies clear of the other bands, so no split-off energy is given."]}, "run_times": {"this_property": ["r²SCAN+SOC single point with band energies (12 atoms, 48 k-points, with a search for the band edges over many further k-points): 12 s on 16 vCPUs (AMD EPYC)."]}}